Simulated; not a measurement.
{"formula": "CrNi15Cu4", "space_group": "P4/mmm", "property": "Bader charges", "method": {"name": "r²SCAN, with Bader's analysis of the density", "program": "our DFT code", "known_error": "In our tests on over 100 crystals, our DFT code's and VASP's mean charges of an element differed by 0.01 e in the median, and by about 0.3 e at most, in perchlorates, where our DFT code's match a calculation with all the electrons."}, "notes": ["Sites are numbered by element in the order of the structure's list, and are given only where an element's atoms differ by 0.05 e or more.", "A Bader charge is not an oxidation state: in a salt it's usually smaller, and in an alloy it also counts how the atoms share the space.", "Our own script averages the atoms' charges, and gives any maximum of the density on a bond between two like atoms of a non-metal or metalloid to those atoms.", "Electrons between the atoms, as in an electride, count as an atom's unless the density has a maximum there.", "The remaining notes are on the crystal's structure and ground state.", "r²SCAN puts the magnetic metals Cr, Fe and Co too low in energy beside many of their compounds, so one that has been made can seem unstable, most of all where that element is among its competing phases.", "A non-collinear magnetic order, of which none was calculated, may be lower.", "r²SCAN can give a metal moments that are too large, or that the real one lacks, and can choose the wrong order."], "caution": "The crystal's structure or ground state is in some doubt; see the notes after the results.", "values": {"mean_charges_e": {"Cr": 0.87, "Ni": -0.07, "Cu": 0.04}, "charges_of_unlike_sites_e": {"Ni1": -0.27, "Ni2": -0.02, "Ni3": -0.01, "Ni4": -0.02, "Ni5": -0.15, "Ni6": -0.01}, "mean_basin_volumes_Å3": {"Cr": 9.6, "Ni": 10.9, "Cu": 10.5}}, "structure": {"cell": {"a": 3.504, "c": 17.51}, "sites": [["Cr", "1a", 0, 0, 0], ["Ni", "1c", 0.5, 0.5, 0], ["Ni", "2e", 0, 0.5, 0.5], ["Ni", "2h", 0.5, 0.5, 0.201], ["Ni", "2h", 0.5, 0.5, 0.4004], ["Ni", "4i", 0, 0.5, 0.1009], ["Ni", "4i", 0, 0.5, 0.3008], ["Cu", "2g", 0, 0, 0.2015], ["Cu", "2g", 0, 0, 0.4004]], "relaxed_in": "r²SCAN", "starting_structure": "a calculated one from the Alexandria database"}, "ground_state": {"method": "r²SCAN", "program": "our DFT code", "energy_above_hull_meV_per_atom": 47, "magnetic_order": "ferrimagnetic", "kind_of_order_is_decided_in_this_method": false}, "notes_on_the_results": {"notes": ["The remaining notes are on the crystal's structure and ground state.", "The magnetic order is undecided, since the lowest states are too close to rank with confidence."]}, "run_times": {"this_property": ["Our DFT code, r²SCAN single point with Bader charges (40 atoms, 512 k-points, spin-polarised): 14 min on 16 vCPUs (Intel Xeon)."]}}